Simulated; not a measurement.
{"formula": "ZrTi3N", "space_group": "Pm-3m", "property": "relaxed structure and formation energy", "method": {"name": "r²SCAN", "program": "dft", "known_error": "On compounds other than oxides and halides in our tests, it missed measured formation enthalpies by 0.06 eV per atom and volumes by 1.6% on average. Its competing phases and elements may have used one too. Put on one zero, their energies agreed within 0.13 meV per atom in nine of ten, but about one magnetic run in fifty ended in another state."}, "notes": ["A learned potential took the relaxation's first steps, and DFT finished it. No distortion of lower symmetry was looked for, except any that an order of spins or orbitals brings, so the crystal may be unstable against one.", "The hull is built from a list of measured and predicted phases of these elements, in the same method. Most of those were relaxed by a learned potential and then loosely by DFT, which in a few left the potential's cell as it was.", "In our tests the cohesive energies of 22 transition metals missed by 0.4 eV per atom on average, and a compound carries its elements' errors in proportion.", "The states at the Fermi level are averaged over about 0.1 eV.", "The formation energy is relative to ω-Zr (lower in r²SCAN than its usual form), ω-Ti (lower in r²SCAN than its usual form) and N₂ molecules.", "Our list of phases has no other structure of this formula, so none was compared."], "structure": {"cell": {"a": 4.239}, "sites": [["Zr", "1a", 0, 0, 0], ["Ti", "3c", 0, 0.5, 0.5], ["N", "1b", 0.5, 0.5, 0.5]], "relaxed_in": "r²SCAN", "before_relaxation": {"source": "a calculated one from the Open Quantum Materials Database", "space_group": "Pm-3m", "cell": {"a": 4.233}, "sites": [["Zr", "1a", 0, 0, 0], ["Ti", "3c", 0, 0.5, 0.5], ["N", "1b", 0.5, 0.5, 0.5]]}}, "values": {"formation_energy_eV_per_atom": -0.749, "energy_above_hull_meV_per_atom": 137, "cohesive_energy_eV_per_atom": 5.66, "band_gap_eV": 0.0, "states_at_fermi_level_per_eV_per_atom": 0.85, "unenhanced_sommerfeld_coefficient_mJ_per_K2_per_mol_of_atoms": 2.0, "density_g_per_cm3": 5.43, "volume_Å3_per_atom": 15.23, "magnetic_order": "none", "dimensions_of_bonding": 3, "is_polar": false, "nearest_neighbours_Å": {"Ti–N": 2.12, "Zr–Ti": 3.0}, "neighbours": {"Zr": "12 Ti at 3.00 Å [cuboctahedron]", "Ti": "2 N at 2.12 Å (180° apart), 4 Zr at 3.00 Å and 8 Ti at 3.00 Å", "N": "6 Ti at 2.12 Å [NTi₆ octahedron]"}, "lowest_mixture_of_other_formulas": [{"formula": "ZrTi2N", "space_group": "Cmmm", "share_of_atoms": 0.8, "formation_energy_eV_per_atom": -1.107, "structure_is_from": "Alexandria"}, {"formula": "Ti", "share_of_atoms": 0.2}], "energy_above_that_mixture_meV_per_atom": 137}, "notes_on_the_results": {"notes": ["No lower state came from starting with parallel or opposed spins. The first, coarse run had moments, which died in the relaxation."]}, "run_times": {"relaxation_and_ground_state": ["The learned potential PET-MAD, first guess at the structure, which DFT may not use (5 atoms): 10 s on 4 vCPUs (Intel Xeon).", "r²SCAN single point, 9 runs: from 3 s (5 atoms, 1,372 k-points) to 20 s (10 atoms, 250 k-points, spin-polarised, light settings) on 4 vCPUs, summing to 57 s.", "r²SCAN single point (10 atoms, 216 k-points, spin-polarised, light settings): 6 s on 16 vCPUs (AMD EPYC).", "r²SCAN relaxation (5 atoms, 500 k-points, spin-polarised, 4 steps): 26 s on 4 vCPUs (AMD EPYC 7571).", "r²SCAN relaxation (5 atoms, 500 k-points, spin-polarised, 4 steps): 3 s on one H100 GPU.", "r²SCAN single point with band energies (5 atoms, 9×9×9 k-mesh, bands at 118 k-points): 3 s on 4 vCPUs (AMD EPYC 9R05).", "Together these used 8.0 vCPU-minutes and 3 s of an H100."]}}